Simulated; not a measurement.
{"formula": "AgPdSbTe3", "space_group": "Pnma", "property": "electric field gradients and quadrupole couplings", "method": {"name": "r²SCAN+rVV10", "program": "our DFT code", "known_error": "In our tests on 74 crystals, 83 quadrupole couplings of various elements lay typically 10% from the measured ones, and within 25% four times in five, though small ones can be far off."}, "notes": ["The gradients are for atoms at rest. Vzz is the tensor's principal value of largest size. A coupling is the size of eQVzz/h, for the isotope's tabulated quadrupole moment Q (Stone, IAEA, INDC(NDS)-0833, 2021). A site's number counts its element's sites in the structure's order.", "Spin–orbit coupling is left out, which can move the gradients at and beside Sb and Te. In our tests it moved some heavy elements' by next to nothing, and Bi's in Bi₂Se₃ by over half.", "The gradient at Pd is what is left of large parts that cancel. In our repeats of gradients over 0.3 × 10²¹ V/m² that passed our other checks, our DFT code's and VASP's sizes differed by over a quarter at 3 of 36 sites of Pd and 12 of 55 of Pt.", "The remaining notes are on the crystal's structure and ground state.", "r²SCAN+rVV10 puts Cu's and Ag's filled d levels too high, so such a compound's gap is typically 0.6 to 1.1 eV too narrow, and can close."], "caution": "Some of these results are doubtful; see the notes after them.", "structure": {"cell": {"a": 14.487, "b": 8.379, "c": 5.256}, "sites": [["Ag", "4c", 0.2379, 0.25, 0.4772], ["Pd", "4a", 0, 0, 0], ["Sb", "4c", 0.4212, 0.25, 0.1584], ["Te", "4c", 0.0616, 0.25, 0.7449], ["Te", "8d", 0.1553, 0.5225, 0.2589]], "relaxed_in": "r²SCAN+rVV10", "starting_structure": "a calculated one from the Open Quantum Materials Database"}, "values": {"sites": {"Ag": {"Vzz_1e21_V_per_m2": 6.63, "asymmetry": 0.09}, "Pd": {"Vzz_1e21_V_per_m2": 3.02, "asymmetry": 0.57, "isotope": "105Pd", "quadrupole_coupling_size_MHz": 48.2, "highest_NQR_line_MHz": 13.7}, "Sb": {"Vzz_1e21_V_per_m2": 3.65, "asymmetry": 0.18, "Vzz_axis": "at 88° to its shortest bond (to Te)", "isotope": "121Sb", "quadrupole_coupling_size_MHz": 47.9, "highest_NQR_line_MHz": 14.3}, "Te1": {"Vzz_1e21_V_per_m2": 12.6, "asymmetry": 0.05}, "Te2": {"Vzz_1e21_V_per_m2": -8.98, "asymmetry": 0.86}}}, "ground_state": {"method": "r²SCAN+rVV10", "program": "our DFT code", "energy_above_hull_meV_per_atom": 64, "magnetic_order": "none"}, "notes_on_the_results": {"notes": ["By Löwdin's projections, Sb's p orbital along the axis of Vzz holds 0.97 electrons, and the two across it 1.00 each on average. These counts move charge from anions to cations, so they compare only between sites with like neighbours, and to about 0.03 electron. In our tests an imbalance of under 0.2 electron followed the gradient poorly.", "At Ag, Pd, Te1 and Te2, a coarser mesh of k-points may change the gradient by up to a quarter, or by 0.04 × 10²¹ V/m² where it is small.", "Where the asymmetry is near 1, Vzz's sign and axis say little.", "The remaining notes are on the crystal's structure and ground state.", "The crystal's relaxation began in space group P2_12_12_1 with 24 atoms in the primitive cell, and ended within 0.03 Å of the higher symmetry of space group Pnma."]}, "run_times": {"this_property": ["Our DFT code, r²SCAN+rVV10 single point with electric field gradients, 2 runs (24 atoms): 2.2 min (144 k-points) and 2.3 min (288 k-points) on 16 vCPUs (Intel Xeon).", "Our DFT code, r²SCAN+rVV10 single point (24 atoms, 144 k-points): 2.8 min on 16 vCPUs (Intel Xeon).", "Together these used 1.9 vCPU-hours."]}}